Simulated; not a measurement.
{"formula": "Ca3AuAl3Si2", "space_group": "P-62m", "property": "optical response and colour of a metal", "method": {"name": "r²SCAN", "program": "dft", "known_error": "In our tests on 21 metals, its reflectance near 633 nm missed the measured one by 4 percentage points in the median, but by 19 to 28 in copper, TiN and AuAl₂, and in an earlier test by 38 in VN."}, "notes": ["The spectrum is that of independent particles, without local fields or spin–orbit coupling. The free electrons' damping isn't calculated, but taken as 0.1 eV. The transitions between bands are smeared by 0.1 eV, and their lifetimes, which would smooth peaks and dips, are left out.", "A reflectance is a flat surface's at normal incidence, and the colour is that of its mirror reflection in daylight. They and ε are means over polarisations. The film is free-standing and has that mean ε, and the sunlight is AM1.5G. The sphere is far smaller than the wavelength, and a value for a range is a mean over photon energy. The dip is the lowest clear local minimum from 390 to 750 nm, and its place is only rough."], "caution": "Some of these results are doubtful; see the notes after them.", "structure": {"cell": {"a": 6.934, "c": 4.382}, "sites": [["Ca", "3f", 0.4274, 0, 0], ["Au", "1a", 0, 0, 0], ["Al", "3g", 0.7585, 0, 0.5], ["Si", "2d", "1/3", "2/3", 0.5]], "relaxed_in": "r²SCAN", "starting_structure": "a calculated one from the Alexandria database"}, "values": {"unscreened_plasma_energy_of_free_electrons_eV": null, "polarisation_of_plasmon_and_onset": "none, as they are those of the mean ε", "lowest_plasmon_eV": null, "interband_onset_eV": null, "reflectance_percent": {"450 nm": 55, "550 nm": 61, "633 nm": 55, "650 nm": 54}, "permittivity_at_633_nm": {"ε1": 13, "ε2": 28}, "dip_in_reflectance": {"wavelength_nm": 410, "reflectance_percent": 53}, "interband_ε2": {"0.5 eV": 9.1, "0.75 eV": 5.1, "1 eV": 6.2, "1.25 eV": 21, "1.5 eV": 37, "2 eV": 29, "3 eV": 18, "5 eV": 6.3}, "colour_CIELAB": {"L*": 81, "a*": -4, "b*": 4, "C*": 6}, "sunlight_absorbed_by_an_opaque_piece_percent": 45, "daylight_through_a_10_nm_film_percent": 15, "width_of_hyperbolic_range_eV": 0.0, "absorption_of_a_small_sphere_in_water_um2_per_um3": {"400 to 700 nm": 12, "700 to 1350 nm": 2.2}, "mean_interband_ε2_from_800_to_2500_nm": 15}, "ground_state": {"method": "r²SCAN", "program": "dft", "energy_above_hull_meV_per_atom": 0, "magnetic_order": "none"}, "notes_on_the_results": {"notes": ["In this method it is a semimetal, whose few free carriers depend on how the Fermi level is smeared. Their plasma energy comes out about 1.4 eV (1.5 across c and 1.3 along c), which is too rough to count as a value, and the plasmon gets none either.", "Up to 8 eV, the mean ε₂ of the transitions between bands has local peaks of 38 at 1.5 eV and 32 at 2.2 eV. It is already over 1 at 0.3 eV, the lowest energy that is looked at, so no onset is given.", "At 633 nm, depending on the polarisation, it reflects 52% across c and 60% along c, a contrast of 7 points by the unrounded values.", "The absorption of a small sphere of it in water has no strong, clear peak between 0.5 and 5 eV, but rises to 87 μm² per μm³ by 5 eV. The sphere's plasmon needs ε₁ near −3.5 and a small ε₂.", "From 3.04 eV to 4.42 eV, ε₁ is negative for one polarisation and positive for another, and that is the widest of several such stretches. But to count as hyperbolic it has to be larger in size than ε₂ in both, and no such range is 0.05 eV wide. Within that stretch it comes nearest at 3.76 eV, where ε is −8.5 + 10i across c and 4.0 + 9.6i along c."]}, "run_times": {"this_property": ["r²SCAN single point with independent-particle optics (9 atoms, 490 k-points, 102 bands, k·p interpolation between the k-points): 70 s on 4 vCPUs (AMD EPYC)."]}}